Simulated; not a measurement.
{"formula": "MoTe4Br", "space_group": "P-1", "property": "infrared spectrum", "method": {"name": "r²SCAN+rVV10, from the harmonic vibrations at Γ and the Born charges, with the response to a field in r²SCAN", "program": "dft", "known_error": "In our tests of r²SCAN on 200 measured infrared and Raman lines of 41 crystals, half of the frequencies were within 1.6% and nine in ten within 7%, soft ones worst, but no intensity was compared with a measurement."}, "notes": ["By symmetry, the optical modes are 18Ag, seen in Raman spectra alone; and 15Au, seen in infrared spectra alone.", "Only a few kinds of bond are examined in naming a mode's motion, so it may also stretch others.", "The lines are at their harmonic, transverse frequencies. Stability away from Γ wasn't calculated. Intensities are areas, averaged over directions and for a mole of the formula as it's written. A relative one has the largest as 100, and is null where symmetry forbids the line. Only the main shares of the kinetic energy are given.", "The values leave out spin–orbit coupling.", "The remaining notes are on the crystal's structure and ground state.", "Without spin–orbit coupling, a narrow gap in r²SCAN+rVV10 of a compound of Sb, Te, Hg or Tl can be too wide as well as too narrow."], "values": {"infrared_active_lines": 15, "strongest_line_cm-1": 72, "its_intensity_km_per_mol": 269, "total_intensity_km_per_mol": 615, "highest_polar_longitudinal_frequency_cm-1": 277, "lines": [{"frequency_cm-1": 27, "symmetry": "Ag", "relative_intensity": null, "raman_active": true, "kinetic_energy": "Te 96%"}, {"frequency_cm-1": 50, "symmetry": "Au", "relative_intensity": 6, "raman_active": false, "kinetic_energy": "Br 85%"}, {"frequency_cm-1": 55, "symmetry": "Ag", "relative_intensity": null, "raman_active": true, "kinetic_energy": "Br 67%, Te 33%"}, {"frequency_cm-1": 61, "symmetry": "Ag", "relative_intensity": null, "raman_active": true, "kinetic_energy": "Br 58%, Te 42%"}, {"frequency_cm-1": 67, "symmetry": "Au", "relative_intensity": 32, "raman_active": false, "kinetic_energy": "Te 57%, Br 42%"}, {"frequency_cm-1": 72, "symmetry": "Au", "relative_intensity": 100, "raman_active": false, "kinetic_energy": "Te 51%, Br 48%"}, {"frequency_cm-1": 79, "symmetry": "Ag", "relative_intensity": null, "raman_active": true, "kinetic_energy": "Br 65%, Te 35%"}, {"frequency_cm-1": 90, "symmetry": "Au", "relative_intensity": 0, "raman_active": false, "kinetic_energy": "Te 80%, Br 16%"}, {"frequency_cm-1": 94, "symmetry": "Ag", "relative_intensity": null, "raman_active": true, "kinetic_energy": "Te 87%"}, {"frequency_cm-1": 95, "symmetry": "Ag", "relative_intensity": null, "raman_active": true, "kinetic_energy": "Te 86%"}, {"frequency_cm-1": 97, "symmetry": "Ag", "relative_intensity": null, "raman_active": true, "kinetic_energy": "Br 70%, Te 29%"}, {"frequency_cm-1": 101, "symmetry": "Au", "relative_intensity": 18, "raman_active": false, "kinetic_energy": "Te 64%, Br 33%"}, {"frequency_cm-1": 101, "symmetry": "Ag", "relative_intensity": null, "raman_active": true, "kinetic_energy": "Te 88%"}, {"frequency_cm-1": 103, "symmetry": "Au", "relative_intensity": 23, "raman_active": false, "kinetic_energy": "Te 59%, Br 36%"}, {"frequency_cm-1": 104, "symmetry": "Ag", "relative_intensity": null, "raman_active": true, "kinetic_energy": "Te 94%"}, {"frequency_cm-1": 107, "symmetry": "Au", "relative_intensity": 1, "raman_active": false, "kinetic_energy": "Te 99%"}, {"frequency_cm-1": 113, "symmetry": "Ag", "relative_intensity": null, "raman_active": true, "kinetic_energy": "Te 97%"}, {"frequency_cm-1": 117, "symmetry": "Ag", "relative_intensity": null, "raman_active": true, "kinetic_energy": "Te 93%"}, {"frequency_cm-1": 118, "symmetry": "Au", "relative_intensity": 3, "raman_active": false, "kinetic_energy": "Te 99%"}, {"frequency_cm-1": 128, "symmetry": "Ag", "relative_intensity": null, "raman_active": true, "kinetic_energy": "Te 99%"}, {"frequency_cm-1": 135, "symmetry": "Au", "relative_intensity": 1, "raman_active": false, "kinetic_energy": "Te 97%"}, {"frequency_cm-1": 139, "symmetry": "Au", "relative_intensity": 0, "raman_active": false, "kinetic_energy": "Te 100%"}, {"frequency_cm-1": 144, "symmetry": "Ag", "relative_intensity": null, "raman_active": true, "kinetic_energy": "Te 98%"}, {"frequency_cm-1": 162, "symmetry": "Au", "relative_intensity": 19, "raman_active": false, "kinetic_energy": "Te 86%", "motion": "stretches Te–Te"}, {"frequency_cm-1": 178, "symmetry": "Ag", "relative_intensity": null, "raman_active": true, "kinetic_energy": "Te 89%", "motion": "stretches Te–Te"}, {"frequency_cm-1": 205, "symmetry": "Au", "relative_intensity": 6, "raman_active": false, "kinetic_energy": "Te 95%", "motion": "stretches Te–Te"}, {"frequency_cm-1": 217, "symmetry": "Ag", "relative_intensity": null, "raman_active": true, "kinetic_energy": "Te 99%", "motion": "stretches Te–Te"}, {"frequency_cm-1": 239, "symmetry": "Au", "relative_intensity": 9, "raman_active": false, "kinetic_energy": "Mo 84%, Te 16%", "motion": "stretches Mo–Te"}, {"frequency_cm-1": 245, "symmetry": "Ag", "relative_intensity": null, "raman_active": true, "kinetic_energy": "Mo 90%", "motion": "stretches Mo–Te"}, {"frequency_cm-1": 252, "symmetry": "Au", "relative_intensity": 9, "raman_active": false, "kinetic_energy": "Mo 70%, Te 30%", "motion": "stretches Mo–Te"}, {"frequency_cm-1": 263, "symmetry": "Ag", "relative_intensity": null, "raman_active": true, "kinetic_energy": "Mo 90%", "motion": "stretches Mo–Te"}, {"frequency_cm-1": 277, "symmetry": "Au", "relative_intensity": 3, "raman_active": false, "kinetic_energy": "Mo 69%, Te 31%", "motion": "stretches Mo–Te"}, {"frequency_cm-1": 280, "symmetry": "Ag", "relative_intensity": null, "raman_active": true, "kinetic_energy": "Mo 84%, Te 15%", "motion": "stretches Mo–Te"}]}, "structure": {"cell": {"a": 6.848, "b": 7.882, "c": 7.962, "alpha": 112.76, "beta": 102.87, "gamma": 101.44}, "sites": [["Mo", "2i", 0.2177, 0.5001, 0.4985], ["Te", "2i", 0.0354, 0.3851, 0.7283], ["Te", "2i", 0.1214, 0.8311, 0.6748], ["Te", "2i", 0.3895, 0.3578, 0.1906], ["Te", "2i", 0.4611, 0.2625, 0.5646], ["Br", "2i", 0.2561, 0.901, 0.083]], "relaxed_in": "r²SCAN+rVV10", "starting_structure": "a calculated one from the Materials Project"}, "ground_state": {"method": "r²SCAN+rVV10", "program": "dft", "energy_above_hull_meV_per_atom": 0, "magnetic_order": "none"}, "notes_on_the_results": {"notes": ["The Born charges, as means over directions and each element's atoms, are −0.98 for Mo, 0.88 for Te and −2.55 for Br. A line's dipole needn't follow from the mean Born charges, since their principal values run from −1.32 to −0.42 for Mo, from −0.86 to 4.44 for Te and from −4.73 to −1.07 for Br."]}, "run_times": {"this_property": ["r²SCAN+rVV10 finite-difference Γ-point phonons with their ground state (12 atoms, 80 k-points): 9.2 min on 16 vCPUs (Intel Xeon).", "r²SCAN DFPT permittivity and Born charges with their ground state (12 atoms, 80 k-points, further k-points of its own for the field's response): 5.1 min on 16 vCPUs (Intel Xeon).", "Together these used 3.8 vCPU-hours."]}}